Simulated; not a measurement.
{"formula": "CaAgBi", "space_group": "P6_3mc", "property": "refractive index and optical absorption", "method": {"name": "r²SCAN+rVV10 by independent particles, moved to HSE06's gap, without excitons, local fields, phonons or spin–orbit coupling", "program": "dft"}, "notes": ["Coordinates of k are in the reciprocal axes of the conventional cell."], "caution": "Some of these results are doubtful; see the notes after them.", "structure": {"cell": {"a": 4.826, "c": 7.762}, "sites": [["Ca", "2a", 0, 0, 0], ["Ag", "2b", "1/3", "2/3", 0.1833], ["Bi", "2b", "1/3", "2/3", 0.7842]], "relaxed_in": "r²SCAN+rVV10", "starting_structure": "a calculated one from the Materials Project"}, "values": {"refractive_index_at_589_nm": null, "onset_of_direct_absorption_at_1_per_μm_eV": null}, "ground_state": {"method": "r²SCAN+rVV10", "program": "dft", "energy_above_hull_meV_per_atom": 0, "magnetic_order": "none"}, "notes_on_the_results": {"notes": ["The unshifted direct gap is under 0.15 eV. The dipoles grow as one over that gap, and a shift doesn't shrink them, so the absorption near the edge can be far too high. So none of the figures in these notes is given as a value.", "Optical spectrum by independent particles, in the DFT code with r²SCAN+rVV10, without excitons, local fields, phonons or spin–orbit coupling. Every transition is moved up by 0.04 eV, which makes the least direct gap 0.17 eV, as in HSE06. The band gap in HSE06 is 0.13 eV, and without phonons nothing is absorbed between the two.", "The transition across r²SCAN+rVV10's least direct gap, at a point near k = (0.01, 0.01, 0), is allowed: its Kane energy 2|p|²/m is 1.0 eV, as a mean over polarisations (0.87 across c and 1.4 along c).", "Averaged over polarisations, absorption reaches 1 per μm (10⁴ cm⁻¹) at 0.19 eV, which is 0.06 eV above the band gap of 0.13 eV, and 10 per μm at 1.28 eV. At 589 nm (2.10 eV) it is 32 per μm.", "The polarisations' onsets lie close together: their spread, from where one reaches 1 per μm to where all do, is 0.02 eV.", "Up to 7 eV, the mean ε₂ has a peak of 31 at 2.8 eV.", "With the ions held, the mean permittivity is 21.90 in the static limit, for a long-wave index of 4.68 and a birefringence of 0.001. At 589 nm the mean refractive index is 4.49 (4.45 across c and 4.55 along c), with a birefringence of 0.098. That photon's energy lies above the direct gap, so the index there is the real part of a complex one, and can change fast with the wavelength. The mean index rises by 0.5445 from 656 to 486 nm, for an Abbe number of 6.4, which doesn't count, since the crystal absorbs at or near those wavelengths.", "Sunlight (AM1.5G) offers 69.0 mA/cm² above the band gap of 0.13 eV, of which a film 500 nm thick on a mirror, with no reflection at its front, absorbs 68.1. With only the radiative loss of a perfect absorber with that gap, the film's efficiency would be 0.4%.", "With Bi, spin–orbit coupling could lower the edge by as much as 1.2 eV.", "The remaining notes are on the crystal's structure and ground state.", "In r²SCAN+rVV10, a gap as narrow as this crystal's is often half the real one, or less."], "on_the_method": {"known_error": "Our tests don't cover a spectrum that fails its checks."}}, "run_times": {"this_property": ["HSE06 single point with band energies, 4 runs (6 atoms, 144 k-points): from 53 s (bands at 2 k-points) to 2.9 min (bands at 14 k-points) on 16 vCPUs (AMD EPYC), summing to 8.2 min.", "r²SCAN+rVV10 single point with independent-particle optics, 2 runs (6 atoms, 320 k-points): 18 s (1 k-point for the optics, 19 empty bands) and 3.0 min (39 empty bands) on 4 vCPUs.", "Together these used 2.4 vCPU-hours."]}}